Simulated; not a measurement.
{"formula": "CsOs2O6", "space_group": "Fd-3m", "property": "relaxed structure and ground state", "method": {"name": "BEEF-vdW", "program": "VASP 6.6.1", "in_general": "The crystal is relaxed with density functional theory in VASP, a plane-wave PAW code, using BEEF-vdW, a nonlocal van der Waals functional that was trained on molecules, solids and surfaces, with spin. DFT starts from a learned potential's guess (PET-MAD or PET-OMat) where that lies near the starting structure, and from the starting structure too where the guess goes far. A few collinear magnetic orders are tried wherever a moment survives, and the relaxation keeps the starting symmetry unless such an order lowers it. All this is at 0 K, for perfectly ordered crystals, without zero-point energy, spin–orbit coupling or a Hubbard U. VASP gives the energies, forces and stresses, and our own optimiser moves the atoms and the cell, with the stress corrected for the finite cutoff."}, "values": {"volume_Å3_per_atom": 15.12, "density_g_per_cm3": 7.44, "formation_energy_eV_per_atom": -1.216, "band_gap_eV": 0.0, "magnetic_order": "none"}, "structure": {"origin_choice": 2, "cell": {"a": 10.287}, "sites": [["Cs", "8a", 0.125, 0.125, 0.125], ["Os", "16d", 0.5, 0.5, 0.5], ["O", "48f", 0.4363, 0.125, 0.125]], "relaxed_in": "BEEF-vdW", "starting_structure": "a calculated one from the Materials Project", "before_relaxation": {"space_group": "Fd-3m", "origin_choice": 2, "cell": {"a": 10.191}, "sites": [["Cs", "8a", 0.125, 0.125, 0.125], ["Os", "16d", 0.5, 0.5, 0.5], ["O", "48f", 0.436, 0.125, 0.125]]}}, "notes_on_the_results": {"notes": ["Relaxed CsOs₂O₆: space group Fd-3m, 18 atoms in the primitive cell, 15.12 Å³ per atom, 7.44 g/cm³", "Neighbours: Cs has 18 O (6 at 3.20 and 12 at 3.69 Å). Os has 6 O at 1.93 Å [OsO₆ octahedron]. O has 2 Os at 1.93 Å (140° apart) and 3 Cs (1 at 3.20 and 2 at 3.69 Å). The shortest Os–Os distance is 3.64 Å.", "Formation energy: −1.216 eV per atom, from bcc Cs (space group Im-3m), hcp Os (space group P6_3/mmc) and O₂ molecules.", "Magnetism: no moments. No lower state came from starting with parallel or opposed spins.", "Band gap (BEEF-vdW): none, so it is a metal. The density of states at the Fermi level, averaged over about 0.1 eV, is 0.34 per eV per atom."]}, "run_times": {"this_calculation": ["VASP, BEEF-vdW single point, 7 runs: from 55 s (18 atoms, 4×4×4 k-mesh, light settings) to 8.6 min (36 atoms, 32 k-points, spin-polarised, light settings) on 32 vCPUs, summing to 19 min.", "The learned potential PET-OMat, finite-difference Hessian to precondition DFT's relaxation (18 atoms): 9 s on 4 vCPUs (AMD EPYC).", "VASP, BEEF-vdW relaxation (18 atoms, 4×4×4 k-mesh, 3 steps): 2.6 min on 32 vCPUs (AMD EPYC).", "VASP, BEEF-vdW single point with band energies (18 atoms, 6×6×6 k-mesh, bands at 32 k-points): 3.6 min on 32 vCPUs (AMD EPYC).", "Together these used 13 vCPU-hours."]}}